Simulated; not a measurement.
{"formula": "La2Au3Zn4Ge", "space_group": "P-4m2", "property": "optical response and colour of a metal", "method": {"name": "r²SCAN", "program": "dft", "known_error": "In our tests on 21 metals, its reflectance near 633 nm missed the measured one by 4 percentage points in the median, but by 19 to 28 in copper, TiN and AuAl₂, and in an earlier test by 38 in VN."}, "notes": ["The spectrum is that of independent particles, without local fields or spin–orbit coupling. The free electrons' damping isn't calculated, but taken as 0.1 eV. The transitions between bands are smeared by 0.1 eV, and their lifetimes, which would smooth peaks and dips, are left out.", "A reflectance is a flat surface's at normal incidence, and the colour is that of its mirror reflection in daylight. They and ε are means over polarisations. The film is free-standing and has that mean ε, and the sunlight is AM1.5G. The sphere is far smaller than the wavelength, and a value for a range is a mean over photon energy.", "r²SCAN puts the filled d bands of Au too high, so any transitions from them begin too low, in a true metal by some tenths of an eV. r²SCAN misplaces the f levels of La, so the transitions from or to them are unreliable.", "The lowest plasmon is taken as the first energy at which ε₁ rises through zero with an ε₂ under 2, or under 5 if that zero is sharp. The strongest peak of energy loss can lie far higher. Over 8 eV ε₁ often grazes zero, so the plasmon can be many eV wide, and another zero could have counted. Its energy hasn't been tested against measurement."], "structure": {"cell": {"a": 4.399, "c": 10.577}, "sites": [["La", "2g", 0, 0.5, 0.2463], ["Au", "1a", 0, 0, 0], ["Au", "2g", 0, 0.5, 0.6318], ["Zn", "1c", 0.5, 0.5, 0.5], ["Zn", "1d", 0, 0, 0.5], ["Zn", "2g", 0, 0.5, 0.8706], ["Ge", "1b", 0.5, 0.5, 0]], "relaxed_in": "r²SCAN", "starting_structure": "a calculated one from the Alexandria database"}, "values": {"unscreened_plasma_energy_of_free_electrons_eV": 4.25, "least_unscreened_plasma_energy_over_polarisations_eV": 2.39, "polarisation_of_plasmon_and_onset": "across c", "lowest_plasmon_eV": 12.15, "interband_onset_eV": null, "reflectance_percent": {"450 nm": 55, "550 nm": 60, "633 nm": 62, "650 nm": 64}, "permittivity_at_633_nm": {"ε1": -8.4, "ε2": 18}, "interband_ε2": {"0.5 eV": 95, "0.75 eV": 54, "1 eV": 32, "1.25 eV": 28, "1.5 eV": 27, "2 eV": 17, "3 eV": 8.8, "5 eV": 7.4}, "plasmonic_quality_−ε1/ε2_at_633_nm": 0.48, "colour_CIELAB": {"L*": 82, "a*": 0, "b*": 4, "C*": 4}, "sunlight_absorbed_by_an_opaque_piece_percent": 35, "daylight_through_a_10_nm_film_percent": 27, "width_of_hyperbolic_range_eV": 0.0, "absorption_of_a_small_sphere_in_water_um2_per_um3": {"400 to 700 nm": 21, "700 to 1350 nm": 4.7}, "mean_interband_ε2_from_800_to_2500_nm": 42}, "ground_state": {"method": "r²SCAN", "program": "dft", "energy_above_hull_meV_per_atom": 50, "magnetic_order": "none"}, "notes_on_the_results": {"notes": ["The free electrons' plasma energy is 4.25 eV (4.9 across c and 2.4 along c). The plasmon is given for light polarised across c, where the crystal conducts best. With the transitions between bands, the lowest plasmon lies at 12.15 eV, where that polarisation's ε₁ rises through zero and ε₂, with the free electrons' part, is 0.94.", "For light polarised across c, the ε₂ of the transitions between bands is already over 1 at 0.3 eV, the lowest energy that is looked at, so no onset is given. A clear window, in which it stays under 1 just above the plasmon, is looked for only where the plasmon lies under 5 eV.", "At 633 nm, depending on the polarisation, it reflects 61% across c and 65% along c, a contrast of 4 points.", "The absorption of a small sphere of it in water has no strong, clear peak between 0.5 and 5 eV, but rises to 69 μm² per μm³ by 5 eV. The sphere's plasmon needs ε₁ near −3.5 and a small ε₂.", "From 0.3 eV, the lowest energy that is looked at, to 0.66 eV, ε₁ is negative for one polarisation and positive for another, and that is the widest of several such stretches. But to count as hyperbolic it has to be larger in size than ε₂ in both, and no such range is 0.05 eV wide. Within that stretch it comes nearest at 0.32 eV, where ε is −200 + 224i across c and 45 + 117i along c."]}, "run_times": {"this_property": ["r²SCAN single point with independent-particle optics (10 atoms, 294 k-points, 147-point k-mesh for the optics, 157 bands, k·p interpolation between the k-points): 97 s on 4 vCPUs (AMD EPYC)."]}}